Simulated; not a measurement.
{"formula": "ZnIn2Te3Se", "space_group": "P1", "property": "point defect", "of": {"defect": "Se vacancy"}, "method": {"name": "DD-RSH-CAM supercell at one k-point, with the atoms held where r²SCAN+rVV10 left them after a search in PBEsol, and corrected for its size", "program": "VASP 6.6.1, with our DFT code for the band gap and the permittivities, and pydefect 0.10.1 for the correction", "known_error": "Seven anion vacancies' levels were 0.2 eV from measured ones on average."}, "notes": ["Charges from +2 to −4 were calculated, in a supercell of 49 atoms whose images lie 11.3 Å apart. There, at one mean-value k-point, away from Γ, VASP relaxed 19 defect structures with PBEsol, and then, with r²SCAN+rVV10, the best at each charge that the defect held. A relaxation stops, often at its first step in the second functional, once it is predicted to gain under 4 meV more in the first or 8 meV in the second, and that gain is counted. One that runs out of steps may have up to 50 meV left. The size correction (after Kumagai and Oba) uses a static permittivity of 11.1 to 11.8 by axis.", "The remaining notes are on the crystal's structure and ground state.", "The gap in r²SCAN+rVV10 is typically 20 to 30% too narrow, by our tests.", "With spin–orbit coupling a gap in r²SCAN+rVV10 is usually too narrow, so it needn't be nearer the real one than the gap without."], "caution": "Some of these results are doubtful; see the notes after them.", "structure": {"cell": {"a": 6.047, "b": 6.06, "c": 7.409, "alpha": 65.96, "beta": 65.98, "gamma": 89.43}, "sites": [["Zn", "1a", 0, 0, 0], ["In", "1a", 0.2355, 0.7572, 0.4841], ["In", "1a", 0.4818, 0.5195, 0.9975], ["Te", "1a", 0.393, 0.3567, 0.7263], ["Te", "1a", 0.6425, 0.1416, 0.2621], ["Te", "1a", 0.8585, 0.9348, 0.7283], ["Se", "1a", 0.0877, 0.6283, 0.247]], "relaxed_in": "r²SCAN+rVV10", "starting_structure": "a calculated one from the Open Quantum Materials Database"}, "values": {"host_band_gap_eV": 1.89, "stable_charges": [2, 0, -2], "transition_levels": [{"charges": "+2/0", "above_valence_band_eV": 0.39, "below_conduction_band_eV": 1.5}, {"charges": "0/-2", "above_valence_band_eV": 1.67, "below_conduction_band_eV": 0.23}]}, "ground_state": {"method": "r²SCAN+rVV10", "program": "our DFT code", "energy_above_hull_meV_per_atom": 9, "magnetic_order": "none"}, "notes_on_the_results": {"notes": ["VASP then ran DD-RSH-CAM on five of the defect's structures and on the perfect cell, with the atoms held. Those are the states that were stable in r²SCAN or might become so, and the hybrid hasn't tested any other charge. The valence-band top is the perfect cell's highest level, moved by r²SCAN's step from its k-point to the true top, and the gap of 1.9 eV is DD-RSH-CAM's by our DFT code. These values leave out spin–orbit coupling, which narrows the ground state's gap by 0.21 eV. DD-RSH-CAM's share of exact exchange falls from 100% at short range to 12% at long range, which is the inverse of the crystal's electronic permittivity, and is half way between at 0.4 Å.", "As the Fermi level rises through the gap, the defect's charge goes from +2 to 0, then −2. (+2/0) lies 0.39 eV above the valence-band top and 1.50 eV below the conduction-band bottom. It takes more than one electron at once (negative U), and there the charge +1 lies 0.46 eV higher. (0/−2) lies 1.67 eV above the valence-band top and 0.23 eV below the conduction-band bottom. It takes more than one electron at once (negative U), and there the charge −1 lies 0.13 eV higher.", "Counting from the valence-band top, the study from r²SCAN+rVV10's energies, in HSE06's gap of 1.6 eV, has (+2/0) at 0.14 eV; (0/−2) at 1.44 eV. That puts (+2/0) 1.51 eV and (0/−2) 0.20 eV below HSE06's conduction-band bottom.", "At a charge of +2, its nearest Zn (at first 2.47 Å away) moves about 0.75 Å outwards, and its 2 nearest In (at first 2.63 Å away) move about 0.75 Å outwards. At a charge of 0, its nearest Zn (at first 2.47 Å away) moves about 0.75 Å outwards, and its 2 nearest In (at first 2.63 Å away) move about 0.5 Å inwards. At a charge of −2, its nearest Zn (at first 2.47 Å away) moves about 0.85 Å inwards, and its 2 nearest In (at first 2.63 Å away) move about 0.45 Å inwards.", "That near the conduction-band bottom, and at so high a charge, (0/−2) may not lie in the gap at all, given the error of the correction for the cell's size."]}, "run_times": {"this_property": ["Our DFT code, r²SCAN DFPT permittivity and Born charges with their ground state (7 atoms, 120 k-points, 448-point k-mesh for the density and further k-points of its own for the field's response): 2.9 min on 16 vCPUs (AMD EPYC).", "Our DFT code, RPA@r²SCAN dielectric matrix at one q-point with its ground state (7 atoms, 4 k-points, 928 empty bands, 150 eV screening cutoff): 23 s on 16 vCPUs (AMD EPYC).", "Our DFT code, DD-RSH-CAM single point (7 atoms, 100 k-points): 2.9 min on 32 vCPUs (Intel Xeon).", "Our DFT code, DD-RSH-CAM's screened stand-in single point with band energies (7 atoms, 100 k-points, bands at 3 k-points): 3.7 min on 32 vCPUs (Intel Xeon).", "Our DFT code, r²SCAN single point, 2 runs (7 atoms): 15 s (48 k-points) and 35 s (180 k-points) on 4 vCPUs (AMD EPYC).", "Our DFT code, r²SCAN single point with band energies (7 atoms, 48 k-points, bands at 196 k-points): 14 s on 16 vCPUs (AMD EPYC).", "Our DFT code, r²SCAN single point with band energies (7 atoms, 48 k-points, bands at 22 k-points): 16 s on 4 vCPUs (AMD EPYC).", "Our DFT code, HSE06 single point with band energies (7 atoms, 100 k-points, bands at 3 k-points): 2.4 min on 32 vCPUs (Intel Xeon).", "Our DFT code, r²SCAN single point with band energies (7 atoms, 100 k-points, bands at 4 k-points): 20 s on 4 vCPUs (Intel Xeon).", "Our DFT code, r²SCAN DFPT Γ-point phonons, permittivity and Born charges with their ground state (7 atoms, 120 k-points, 448-point k-mesh for the density and further k-points of its own for the field's response): 4.7 min on 16 vCPUs (Intel Xeon).", "pydefect, finite-size charge corrections, 26 runs: 2 to 3 s each on 4 vCPUs, summing to 61 s.", "Its runs, timed or not, include those on the perfect crystal, and the semilocal search for the defect's structures."]}}